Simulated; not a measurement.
{"material": "amorphous Si₁₃Se₈₇", "nominal_atomic_percent": {"Se": 87.0, "Si": 13.0}, "how_its_cells_were_made": "A learned potential (a NEP) cooled 6 melts of about 100 atoms (starting temperature 1200 K) at 0.7 K/ps, under 0.3 GPa, and another, PET-MAD, annealed them. VASP, in r²SCAN+rVV10 without spin, then relaxed each glass's atoms and volume at 0 K. The melts were cooled under a load, which was chosen to bring six trial glasses near their measured densities. So fast a quench leaves more disorder than a real glass has, and the composition may really crystallise or unmix.", "cell": "Number 6 of 6. One cell's values scatter about the glass's.", "atoms_in_the_cell": {"Se": 87, "Si": 13}, "structure": {"method": "A learned potential's quench, last relaxed in r²SCAN+rVV10 by our DFT code.", "cubic_cell_side_angstrom": 14.606, "positions_angstrom": {"Se": [[9.94, 9.89, 11.7], [10.97, 11.99, 2.33], [11.6, 5.68, 1.3], [3.26, 8.48, 13.15], [9.0, 9.9, 9.51], [6.14, 7.2, 5.14], [1.8, 1.36, 6.67], [12.18, 9.6, 14.24], [4.66, 5.02, 14.41], [3.43, 4.09, 8.34], [14.33, 14.3, 12.15], [2.29, 2.11, 1.09], [4.39, 11.03, 4.59], [1.31, 3.04, 8.22], [0.59, 7.37, 9.53], [1.56, 10.68, 6.88], [0.59, 5.29, 2.91], [12.72, 2.17, 7.32], [4.9, 1.3, 10.46], [5.81, 12.55, 9.11], [11.31, 3.94, 6.96], [8.49, 12.5, 13.22], [1.4, 10.19, 3.0], [13.51, 6.12, 4.3], [13.93, 10.58, 11.03], [1.0, 13.36, 2.13], [4.86, 5.85, 11.01], [8.07, 3.35, 8.74], [5.34, 14.22, 2.5], [8.91, 13.17, 7.42], [9.75, 8.9, 1.46], [6.24, 10.94, 10.89], [13.44, 1.54, 5.03], [0.34, 7.71, 13.5], [14.39, 7.84, 5.65], [3.17, 5.84, 6.79], [2.56, 2.87, 12.05], [0.07, 12.29, 7.79], [0.98, 5.25, 10.48], [1.4, 13.58, 4.52], [9.52, 1.41, 11.17], [3.19, 14.46, 7.89], [4.67, 9.37, 10.08], [11.08, 13.52, 6.66], [8.72, 3.48, 1.79], [1.75, 3.67, 4.15], [11.84, 2.39, 14.25], [11.65, 11.33, 5.89], [6.9, 2.33, 4.4], [6.7, 0.02, 9.56], [6.35, 0.99, 6.23], [7.7, 9.28, 2.58], [12.73, 11.72, 3.89], [7.65, 14.47, 14.17], [3.15, 1.27, 13.72], [7.56, 13.93, 1.88], [9.71, 7.63, 12.09], [9.87, 6.79, 4.44], [13.62, 7.2, 7.8], [10.15, 0.97, 3.14], [4.81, 9.52, 7.73], [4.58, 11.19, 0.85], [6.22, 2.49, 12.1], [0.99, 11.44, 14.03], [3.71, 4.79, 4.76], [6.61, 8.21, 13.73], [11.01, 8.75, 8.86], [9.42, 4.49, 12.85], [0.3, 0.88, 1.54], [2.59, 12.47, 10.8], [11.9, 2.52, 3.65], [6.49, 4.86, 7.95], [10.77, 13.01, 12.81], [13.83, 4.88, 11.99], [11.18, 14.17, 1.54], [4.21, 7.94, 2.12], [7.3, 13.49, 5.71], [12.56, 7.57, 12.94], [7.43, 6.93, 8.72], [10.71, 6.75, 9.98], [7.88, 5.69, 1.32], [12.43, 3.47, 10.64], [14.39, 0.23, 9.84], [10.73, 14.04, 10.71], [5.11, 1.93, 2.93], [8.27, 9.71, 6.29], [9.26, 2.76, 6.8]], "Si": [[9.76, 6.72, 2.15], [0.63, 12.22, 11.93], [8.1, 8.23, 4.57], [10.36, 4.03, 0.3], [2.13, 11.45, 4.79], [4.54, 4.01, 12.37], [3.66, 10.08, 2.65], [6.64, 8.29, 7.08], [1.51, 13.49, 9.09], [10.92, 2.88, 12.21], [4.87, 6.85, 13.03], [14.19, 9.82, 13.18], [4.74, 9.04, 0.18]]}}, "density": {"method": "The volume that VASP's r²SCAN+rVV10 gave after the learned potential's quench.", "known_error": "It was about 4% under the measured density in 32 chalcogenide glasses and films.", "g_per_cm3": 3.86}, "thermal_conductivity": {"method": "Calculated by the harmonic theory of Allen and Feldman, in r²SCAN+rVV10 without spin, by our plane-wave PAW DFT code. That relaxed the cell's atoms again at its volume, to 0.003 eV/Å, and found its force constants by perturbation theory, at 300 eV and Γ. They were interpolated to 4×4×4 wavevectors, with the long-ranged forces of the Born charges. A mode's diffusivity sums its couplings to the others by the heat flux, and we gave that sum's delta function a Gaussian's standard deviation of 0.39 meV, which is four spacings of the lower half of the modes. The modes have Bose–Einstein statistics, and the structure is frozen at every temperature. Anharmonicity, the long free paths of sound waves, any electrons' heat and a film's interfaces are left out.", "known_error": "It usually reads low, and it failed its check on changes. For about 35 chalcogenide glasses and films at room temperature, it gave a median of about 0.75 of the measured value, and 0.6 to 1.15 for eight in ten. Most bulk selenides read about 0.7, as did Ge₂Sb₂Te₅, the best-measured film, while one laboratory's films and two Te-rich glasses mostly read high. It followed the changes among bulk Ge–Ga–Se glasses, but among like tellurides it did worse than assuming none. Other temperatures are unchecked, and many such glasses soften or crystallise below 600 K.", "cautions": ["Some of these results are doubtful; see the notes after them."], "at_300_k_w_per_m_k": 0.125, "along_x_y_and_z_at_300_k_w_per_m_k": [0.109, 0.14, 0.126], "by_temperature_w_per_m_k": {"100 K": 0.114, "150 K": 0.12, "200 K": 0.123, "250 K": 0.124, "300 K": 0.125, "400 K": 0.126, "500 K": 0.126, "600 K": 0.126}, "notes_on_the_results": {"cautions": ["In this cell, some interpolated modes away from Γ are imaginary, and are left out."]}}, "dielectric_response": {"method": "Perturbation theory in r²SCAN+rVV10 by our DFT code, on one shifted k-point, with the ions' part from the harmonic modes at Γ. One soft mode can dominate that part in a cell.", "known_error": "These weren't checked against measurements, and defect levels in a quenched cell's gap can inflate them. In 99 chalcogenide cells the electronic constant was a median 6% above that of a method in VASP, and the static one 9%.", "electronic_dielectric_constant": 6.16, "static_dielectric_constant": 7.51, "mean_born_charges_e": {"Se": -0.34, "Si": 2.26}}, "run_times": ["r²SCAN+rVV10 relaxation, perturbation theory with a field and Allen–Feldman sums in our DFT code (100 atoms): 1,152 s on 16 vCPUs (AMD EPYC)."]}